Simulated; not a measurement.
{"step": "Hf(N(CH3)2)2(NH2)* → Hf(N(CH3)2)2* + NH2*", "face": "HfN(100)", "about": "Part of a network of reactions for the thermal atomic layer deposition of HfN on itself. The slab was cut from the crystal at rev-vdW-DF2's lattice (a = 4.529 Å), and is 6.9 Å thick, with its lowest 50% of atoms held and Hf and N outermost. In rev-vdW-DF2 it had the lowest surface energy of 6 endings with the film's own formula, of 6 low-index faces that aren't polar, each in its smallest cell. In rev-vdW-DF2's tests of this slab with Cl, CO and an adatom, a finer k-mesh than the energies' moved an energy of adsorption by up to 0.02 eV (1.1%), a wider cell (where the site was the same) by 0.01 eV (0.6%), and more held layers by 0.07 eV (3.0%), where the percentages are of those energies' mean size. Its low work function can bring the program's warning of density in the vacuum, but 7.5 Å more vacuum moved the energies of NH₃, NH₂ and Br by at most 0.001 eV (0.1% of their binding). Vibrations are taken on a rigid slab, so by the reduced mass the stretch of a bond to one of its N, other than H's, can be a quarter or more too low.", "method": "Plane-wave PAW DFT in our DFT code. rev-vdW-DF2 made the structures and vibrations, from starts that learned potentials proposed, and r²SCAN+rVV10, optB88-vdW and RPBE are single points on those structures. optB88-vdW is close kin to rev-vdW-DF2, so their agreement shows little, and RPBE has no dispersion, so it binds large fragments too weakly. A star marks what is adsorbed. Each fragment is alone in its cell on a clean face, where a film that grows is crowded and rough. Energies are electronic, with no zero-point energy unless they say so. The slab is Hf40N40, with its lowest 40 atoms held, in a cell of 1.03 nm² by 25 Å, with a dipole correction. Its k-mesh is 2×2 shifted for structures and 3×3 for energies, which are extrapolated from a Gaussian smearing of 0.2 eV. Each energy had a search for lower electronic states. rev-vdW-DF2's also tested for a magnet, and the other methods have spin only where it found one. Wavenumbers are with the slab held still, so by the reduced mass the stretch of a bond to one of its atoms is too low, by up to about half where that atom is much the lighter. Reactants and products are each at their lowest found, and apart, from runs that aren't among those timed here. Atoms count as bonded within 1.22 times the sum of their covalent radii plus 0.1 Å, and hollows of different stacking aren't told apart.", "search": "The learned potential PET-MAD began 18 scans and 40 guesses with the bonds half made, and refined the lowest, which it also tried at 24 other places. Another learned potential climbed from 32 copies of the lowest tops. DFT tried 3 of the lowest paths, and a lower one may exist. Moves between sites and conformers are taken to be faster than the step. One calculator jumped between all these structures, which is the likely cause of any warning on its trajectory's energy.", "known_errors": ["Against 15 barriers of small molecules on Ru, Rh, Ir and NiAl, derived from measurements (three are those of functionals that match molecular beams, one of them RPBE), the mean absolute error was 0.41 eV (46% of the mean size) in rev-vdW-DF2, 0.50 (55%) in r²SCAN+rVV10, 0.35 (39%) in optB88-vdW and 0.16 (18%) in RPBE. On average rev-vdW-DF2 put the 7 from the gas 0.56 eV (77%) too low, the 5 splittings on the surface 0.29 eV (31%) too low and the 3 recombinations 0.28 eV (22%) too high. In rev-vdW-DF2, 29 differences between them of over 0.2 eV (0.87 on average) were 58% off, and 86% had the right sign. So rev-vdW-DF2 missed our pass mark (0.2 eV and 25%, with differences under 50% off and 85% right in sign). RPBE met it. Trends between faces are barely tested. No measured case had a halogen, a precursor or a large ligand, or was on Mo or a silicide.", "In all 26 whole reactions that were checked against tabulated enthalpies (of metal halides, carbonyls and RuO₄), all four methods put the way from the gaseous precursor to the film too far uphill, by a mean 1.6 to 1.9 eV a molecule (47% to 57% of the mean size). Their spread doesn't show this error, and how it's shared among the steps is unknown.", "A random 162 steps were searched again on PET-MAD alone, about three times as hard and from another seed. In rev-vdW-DF2 its top was over 0.1 eV lower (about 14% of a typical barrier) in 24, and that much higher in 11. Only 10 of the lower ones were converged saddles that lead to the products, and those were at most 0.5 eV lower.", "As a test of the program alone, VASP made r²SCAN+rVV10 single points on the same structures for 1099 steps of smaller fragments without spin. Its barriers differed from our DFT code's by a mean 0.004 eV (0.6% of their mean size), and by at most 0.03."], "outcome": "The top is a saddle that was converged on DFT's forces, with a negative curvature along its mode. DFT relaxations from its two sides gave the structures before and after it. Those could stop at 0.05 eV/Å, so either may be a shelf and no true minimum.", "top_above_the_reactants_eV": {"rev-vdW-DF2": 0.82, "r²SCAN+rVV10": 0.89, "optB88-vdW": 0.76, "RPBE": 0.77, "range": "0.13 eV, 16% of their mean size (0.13 eV without RPBE)"}, "reaction_energy_eV": {"rev-vdW-DF2": 0.31, "r²SCAN+rVV10": 0.33, "optB88-vdW": 0.26, "RPBE": 0.22, "range": "0.11 eV, 39% of their mean size (0.07 eV without RPBE)", "signs": "agree"}, "rates": {"about": "By transition-state theory, at kT/h over the highest in free energy of the top and the two sides, with no tunnelling, diffusion or count of equivalent paths. Where two fragments meet, a constant is per site, and is to be multiplied by both coverages. The adsorbate's atoms vibrate harmonically on a rigid slab, with imaginary modes and those under 50 cm⁻¹ raised to that, which understates the entropy of what is loosely bound.", "°C": [200, 300, 400], "forward": {"rev-vdW-DF2_zero_point_change_to_the_top_eV": -0.05, "rev-vdW-DF2_prefactor_over_the_top_at_300_°C_per_s": "1.4e+13", "log10_rate_constant_per_s": {"rev-vdW-DF2": [4.9, 6.4, 7.5], "r²SCAN+rVV10": [4.1, 5.8, 6.9], "optB88-vdW": [5.5, 6.9, 7.9], "RPBE": [5.4, 6.8, 7.8], "range": [1.4, 1.1, 1.0], "range_without_RPBE": [1.4, 1.1, 1.0]}}, "backward": {"rev-vdW-DF2_zero_point_change_to_the_top_eV": -0.05, "rev-vdW-DF2_prefactor_over_the_top_at_300_°C_per_s": "7.0e+12", "log10_rate_constant_per_s": {"rev-vdW-DF2": [7.9, 8.8, 9.4], "r²SCAN+rVV10": [7.3, 8.3, 9.0], "optB88-vdW": [8.0, 8.9, 9.5], "RPBE": [7.5, 8.4, 9.1], "range": [0.7, 0.6, 0.5], "range_without_RPBE": [0.7, 0.6, 0.5]}}}, "in_rev-vdW-DF2": {"apart": {"Hf(N(CH3)2)2(NH2)*": "Hf to 4 Hf and 1 N; N to 1 Hf (×3)", "Hf(N(CH3)2)2*": "Hf to 4 Hf and 1 N; N to 1 Hf (×2)", "NH2*": "N to 2 Hf"}, "along_the_path": {"before": {"eV_against_the_top_on_the_structures_mesh": -0.78, "parting_Hf1–N20_Å": 2.22, "bonded": "Hf to 4 Hf and 1 N; N to 1 Hf (×3)"}, "top": {"eV_against_the_top_on_the_structures_mesh": 0.0, "parting_Hf1–N20_Å": 3.06, "bonded": "Hf to 4 Hf and 1 N; N to 1 Hf (×3)"}, "after": {"eV_against_the_top_on_the_structures_mesh": -0.03, "parting_Hf1–N20_Å": 3.32, "bonded": "Hf to 4 Hf and 1 N; N to 1 Hf (×3)"}}, "at_the_top": {"bonds_to_the_slab_Å": {"Hf1–N(s)": [2.07], "Hf1–Hf(s)": [2.96, 3.11, 3.12, 3.24], "N6–Hf(s)": [2.37], "N15–Hf(s)": [2.37], "N20–Hf(s)": [2.14]}, "own_bonds_Å": {"Hf1–N6": 2.23, "C2–N6": 1.47, "N6–C7": 1.47, "Hf1–N15": 2.24, "C11–N15": 1.47, "N15–C16": 1.47}, "bader_charge_e": -0.86, "bader_charges_e": {"Hf1": 1.28, "C2": 0.3, "N6": -1.23, "C7": 0.29, "C11": 0.28, "N15": -1.23, "C16": 0.29, "N20": -1.27}, "work_function_eV": {"clean": 2.87, "with_it": 2.7}, "d_band_centre_of_the_bonded_atoms_when_clean_eV": 1.44, "largest_move_of_a_slab_atom_Å": 0.27, "wavenumbers_cm-1": "184i 70 78 99 101 118 130 150 153 162 176 215 228 239 253 268 274 275 280 304 365 372 425 458 474 481 532 884 893 1024 1026 1063 1066 1091 1094 1113 1116 1204 1205 1364 1365 1391 1392 1412 1413 1428 1433 1437 1441 1450 1452 1501 2768 2795 2801 2832 2870 2877 2880 2881 2971 2991 3005 3029 3301 3413", "structure_Å": "Hf1 0.00 0.00 2.07; C2 1.88 -2.52 2.95; H3 2.83 -3.06 2.70; H4 1.84 -2.47 4.06; H5 1.02 -3.10 2.60; N6 1.88 -1.18 2.35; C7 3.01 -0.42 2.92; H8 3.01 0.61 2.56; H9 3.97 -0.91 2.66; H10 2.96 -0.40 4.03; C11 -2.01 2.19 2.95; H12 -1.11 2.72 2.62; H13 -2.91 2.78 2.65; H14 -2.01 2.14 4.05; N15 -2.05 0.84 2.36; C16 -3.21 0.13 2.93; H17 -3.30 -0.88 2.51; H18 -3.13 0.05 4.03; H19 -4.15 0.70 2.73; N20 -1.49 -2.67 2.20; H21 -1.60 -3.65 2.51; H22 -1.62 -2.10 3.04; Hf(s) 0.95 1.88 -0.02; Hf(s) 1.96 -1.25 -0.01; Hf(s) -2.16 0.83 -0.01; Hf(s) -1.17 -2.30 0.12; N(s) -0.11 -0.23 0.02"}}, "run_times": ["a search for a fragment's poses with the learned potential PET-MAD (102 atoms): 858 s on 16 vCPUs (AMD EPYC).", "a search for a step's saddles with the learned potential PET-MAD (102 atoms): 1,856 s on 16 vCPUs (Intel Xeon).", "rev-vdW-DF2 search for a saddle and its ends in our DFT code, with the learned potential PET-MAD choosing the steps (102 atoms): 1,849 s on 16 vCPUs (Intel Xeon).", "rev-vdW-DF2 relaxation of a slab in our DFT code (80 atoms): 41 s on 16 vCPUs (AMD EPYC).", "rev-vdW-DF2 single point on a slab in our DFT code, with a search for lower electronic states, 3 runs (80 to 102 atoms): 50 to 641 s each on 16 vCPUs (AMD EPYC, Intel Xeon).", "r²SCAN+rVV10 single point on a slab in our DFT code, with a search for lower electronic states, 2 runs (80 to 102 atoms): 185 to 962 s each on 16 vCPUs (AMD EPYC, Intel Xeon).", "optB88-vdW single point on a slab in our DFT code, with a search for lower electronic states, 2 runs (80 to 102 atoms): 68 to 125 s each on 16 vCPUs (AMD EPYC, Intel Xeon).", "RPBE single point on a slab in our DFT code, with a search for lower electronic states, 2 runs (80 to 102 atoms): 60 to 121 s each on 16 vCPUs (AMD EPYC, Intel Xeon).", "searches for saddles and their ends with a learned potential, and not DFT (102 atoms): 28 s on one shared H100.", "rev-vdW-DF2 force constants of an adsorbate by finite differences in our DFT code, 4 runs (102 atoms): 534 to 1,932 s each on 16 vCPUs (AMD EPYC, Intel Xeon)."]}